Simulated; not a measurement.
{"material": "Pd(111) on TiO₂-ended SrTiO₃(001) (cubic perovskite structure)", "family": "metal films on oxides and halides", "design": {"metal": "Pd(111)", "substrate": "SrTiO3(001):TiO2"}, "interface": "Pd(111) on TiO₂-ended SrTiO₃(001) (cubic perovskite structure)", "metal_structure": "fcc", "model": "A clean film on a clean face, at 0 K. It is strained to a common cell with at least six of its atoms to a layer, and never to a smaller one or a multiple of that, even where the two lattices match, so it usually meets the face at many different sites. The work of adhesion is the work to part them, or twice the metal's surface energy if that is less. The contact angle follows from it by the Young–Dupré equation.", "method": "r²SCAN+rVV10 with PAW at 450 eV, in the DFT code. The learned potential PET-MAD searched for the face's reconstruction and the film's placing, and DFT relaxed the lowest that it found, with the ceramic's lower half held and the film's outer layers rigid. There is no dipole correction. Each material's crystal and surface energy, and an insulator's band edges, were calculated once beforehand, and aren't among this design's timed runs.", "check_against_measurements": {"summary": "The work of adhesion was compared with published wetting, mostly read at second hand (Harding 1970, Ogino 1973, Li 1992, Gladkikh 2015, and others). Nearly all is of liquid drops, whose works were divided by 0.78, the median ratio of the liquids' measured tensions to the calculated surface energies. On 46 pairs, changes were 0.73 J/m² off, against 0.84 for predicting none, but changes of substrate alone were no better than predicting none, and Fe, Co and Ni on silica came out about 1 J/m² too low. So the least change is supported only for a change of metal. A single contact angle, fitted to all pairs, does better, at 0.60. Pairs that reacted in the laboratory were left out, though some are allowed here, such as Ti on MgO. The angle was not scored, and the height and the barrier are unchecked. Three pairs that were found later, on Y₂O₃ and BaTiO₃, were missed by 0.4 to 0.6 J/m², and leave those figures nearly as they are. Only 16 of the listed crystals were compared, so the rest are unchecked, as are films of Sb, Bi and compounds.", "properties": {"work of adhesion": {"bar": "missed, with an error in a change of 0.73 J/m² where at most 0.45 was allowed, and 73% of signs right where 80% were needed", "least_change_taken_as_resolved": "0.8 J/m²"}}, "failed": {"a work of adhesion's change between two substrates": "an error in a change of 0.68 J/m², against a bar of 0.45 and 0.60 for predicting no change"}}, "warnings": ["A barrier below about 1 eV may be no barrier at all, since r²SCAN's Fermi level stops near its own conduction edge, which lies up to 0.8 eV below HSE06's.", "There is no Hubbard U, and no spin unless the metal is a magnet, so electrons that pass to the oxide's cations are poorly described."], "work_of_adhesion_J_per_m2": 1.35, "work_to_part_J_per_m2": 1.35, "work_to_part_before_sides_relax_J_per_m2": 1.55, "work_to_part_by_PET_MAD_J_per_m2": 0.92, "contact_angle_degrees": 107, "metal_surface_energy_J_per_m2": 1.89, "ceramic_surface_energy_mean_of_both_faces_J_per_m2": 1.43, "first_layer_above_highest_ceramic_atom_angstrom": 2.25, "first_layer_to_nearest_ceramic_atom": {"Pd–Sr": {"least_angstrom": 4.28, "mean_angstrom": 4.51}, "Pd–O": {"least_angstrom": 2.23, "mean_angstrom": 2.54}, "Pd–Ti": {"least_angstrom": 2.61, "mean_angstrom": 2.86}}, "in_the_top_angstrom_of_a_cell_of_the_bare_face": "2 O and 1 Ti", "area_angstrom2": 75.9, "film_principal_strains": [0.0014, -0.0364], "angle_as_laid_between_film_shortest_in_plane_bond_and_face_shortest_repeat_degrees": 14.0, "k_mesh": [5, 2, 1], "electron_barrier_with_HSE06_edges_eV": 0.86, "ceramic_HSE06_gap_on_its_mesh_eV": 3.36, "barrier_range_over_the_middle_atoms_eV": 0.23, "barrier_definition": "The bulk's HSE06 conduction edge, lined up on the electrostatic potential at the slab's middle atoms, less the slab's r²SCAN+rVV10 Fermi level. The range is the span of those atoms' line-ups. That span is between single sites of a thin, relaxed slab, and isn't the mean's error. In 173 test designs the innermost atoms alone moved the mean by at most about 0.25 eV.", "bulk_HSE06_and_r2SCAN_edges_seconds_on_16_CPUs": 19, "structure_relaxed_by_PET_MAD": {"cell_angstrom": [[3.897, 3.897, 0.0], [-11.691, 7.794, 0.0], [0.0, 0.0, 29.976]], "elements": ["Sr", "Sr", "Sr", "Sr", "Sr", "O", "O", "O", "O", "O", "Ti", "Ti", "Ti", "Ti", "Ti", "O", "O", "O", "O", "O", "O", "O", "O", "O", "O", "Sr", "Sr", "Sr", "Sr", "Sr", "O", "O", "O", "O", "O", "Ti", "Ti", "Ti", "Ti", "Ti", "O", "O", "O", "O", "O", "O", "O", "O", "O", "O", "Sr", "Sr", "Sr", "Sr", "Sr", "O", "O", "O", "O", "O", "Ti", "Ti", "Ti", "Ti", "Ti", "O", "O", "O", "O", "O", "O", "O", "O", "O", "O", "Pd", "Pd", "Pd", "Pd", "Pd", "Pd", "Pd", "Pd", "Pd", "Pd", "Pd", "Pd", "Pd", "Pd", "Pd", "Pd", "Pd", "Pd", "Pd", "Pd", "Pd", "Pd", "Pd", "Pd", "Pd", "Pd", "Pd", "Pd", "Pd", "Pd", "Pd", "Pd", "Pd", "Pd", "Pd", "Pd", "Pd", "Pd", "Pd", "Pd", "Pd", "Pd", "Pd", "Pd", "Pd", "Pd", "Pd", "Pd"], "positions_angstrom": [[-7.793, 7.795, 5.688], [-3.896, 3.898, 5.688], [-3.896, 7.795, 5.688], [-11.69, 7.795, 5.688], [0.001, 3.898, 5.688], [-5.846, 9.743, 5.5], [-1.949, 5.846, 5.5], [-5.846, 5.846, 5.5], [1.948, 1.948, 5.5], [-1.949, 1.948, 5.5], [-5.844, 9.743, 7.4], [-1.947, 5.846, 7.4], [-5.844, 5.846, 7.4], [-9.741, 9.743, 7.4], [-1.947, 1.949, 7.4], [-7.794, 9.743, 7.446], [-3.897, 5.846, 7.446], [-7.794, 5.846, 7.446], [0.0, 1.949, 7.446], [0.0, 5.846, 7.446], [-5.844, 7.794, 7.447], [-1.947, 3.897, 7.447], [-5.844, 3.897, 7.447], [-9.741, 7.794, 7.447], [1.95, 3.897, 7.447], [-7.794, 7.794, 9.417], [-3.897, 3.897, 9.417], [-3.897, 7.794, 9.417], [0.0, 0.0, 9.417], [0.0, 3.897, 9.417], [-5.846, 9.743, 9.417], [-1.949, 5.846, 9.417], [-5.846, 5.846, 9.417], [1.948, 1.948, 9.417], [-1.949, 1.948, 9.417], [-5.874, 9.732, 11.327], [-1.981, 5.829, 11.339], [-5.86, 5.824, 11.326], [1.924, 1.921, 11.335], [-1.967, 1.929, 11.351], [-7.785, 9.733, 11.355], [-3.897, 5.854, 11.331], [-7.784, 5.868, 11.394], [0.02, 1.965, 11.345], [0.008, 5.853, 11.412], [-5.822, 7.806, 11.39], [-1.944, 3.917, 11.362], [-5.843, 3.911, 11.348], [-9.743, 7.792, 11.336], [1.969, 3.9, 11.401], [-7.811, 7.775, 13.328], [-3.911, 3.867, 13.348], [-3.91, 7.778, 13.332], [-7.833, 11.677, 13.357], [-0.04, 3.866, 13.344], [-5.877, 9.79, 13.35], [-2.04, 5.922, 13.337], [-5.792, 5.827, 13.348], [1.988, 1.858, 13.347], [-1.851, 2.005, 13.308], [-5.857, 9.716, 15.223], [-1.968, 5.804, 15.233], [-5.878, 5.83, 15.223], [-9.776, 9.716, 15.24], [-2.038, 1.862, 15.202], [-7.735, 9.973, 15.378], [-3.867, 6.116, 15.379], [-7.795, 5.648, 15.246], [0.033, 1.794, 15.332], [0.009, 5.832, 15.07], [-6.059, 7.802, 15.27], [-1.998, 3.934, 15.234], [-5.641, 3.97, 15.376], [-9.456, 7.819, 15.372], [1.868, 3.891, 15.086], [-4.425, 9.259, 17.534], [-11.622, 18.287, 17.535], [-7.164, 9.938, 17.566], [-2.51, 11.242, 17.517], [-13.539, 16.299, 17.594], [-10.317, 13.165, 17.775], [-5.801, 14.503, 17.731], [-5.172, 11.84, 17.532], [-12.882, 13.768, 17.754], [-8.359, 15.133, 17.707], [-7.75, 12.572, 17.588], [-10.942, 15.715, 17.678], [-4.001, 10.751, 19.86], [-15.068, 15.936, 19.883], [-6.602, 11.385, 19.885], [-5.95, 8.812, 19.86], [-13.125, 17.896, 19.862], [-9.853, 14.657, 19.996], [-9.176, 12.045, 19.99], [-4.655, 13.32, 19.928], [-12.456, 15.311, 19.976], [-11.804, 12.691, 20.02], [-7.25, 13.983, 19.974], [-10.527, 17.257, 19.957], [-3.541, 12.231, 22.229], [-2.891, 9.633, 22.229], [-6.139, 12.88, 22.229], [-5.489, 10.282, 22.229], [-4.84, 7.684, 22.229], [-9.386, 16.128, 22.229], [-8.737, 13.53, 22.229], [-8.088, 10.932, 22.229], [-11.984, 16.777, 22.229], [-11.335, 14.179, 22.229], [-10.686, 11.581, 22.229], [-13.933, 14.829, 22.229], [-4.407, 9.2, 24.476], [-11.552, 18.293, 24.476], [-7.005, 9.849, 24.476], [-2.458, 11.148, 24.476], [-13.5, 16.344, 24.476], [-10.252, 13.097, 24.476], [-5.706, 14.396, 24.476], [-5.056, 11.798, 24.476], [-12.85, 13.746, 24.476], [-8.304, 15.045, 24.476], [-7.654, 12.447, 24.476], [-10.902, 15.695, 24.476]]}, "structure_relaxed_by_DFT": {"cell_angstrom": [[3.897, 3.897, 0.0], [-11.691, 7.794, 0.0], [0.0, 0.0, 29.976]], "elements": ["Sr", "Sr", "Sr", "Sr", "Sr", "O", "O", "O", "O", "O", "Ti", "Ti", "Ti", "Ti", "Ti", "O", "O", "O", "O", "O", "O", "O", "O", "O", "O", "Sr", "Sr", "Sr", "Sr", "Sr", "O", "O", "O", "O", "O", "Ti", "Ti", "Ti", "Ti", "Ti", "O", "O", "O", "O", "O", "O", "O", "O", "O", "O", "Sr", "Sr", "Sr", "Sr", "Sr", "O", "O", "O", "O", "O", "Ti", "Ti", "Ti", "Ti", "Ti", "O", "O", "O", "O", "O", "O", "O", "O", "O", "O", "Pd", "Pd", "Pd", "Pd", "Pd", "Pd", "Pd", "Pd", "Pd", "Pd", "Pd", "Pd", "Pd", "Pd", "Pd", "Pd", "Pd", "Pd", "Pd", "Pd", "Pd", "Pd", "Pd", "Pd", "Pd", "Pd", "Pd", "Pd", "Pd", "Pd", "Pd", "Pd", "Pd", "Pd", "Pd", "Pd", "Pd", "Pd", "Pd", "Pd", "Pd", "Pd", "Pd", "Pd", "Pd", "Pd", "Pd", "Pd"], "positions_angstrom": [[-7.793, 7.795, 5.688], [-3.896, 3.898, 5.688], [-3.896, 7.795, 5.688], [-11.69, 7.795, 5.688], [0.001, 3.898, 5.688], [-5.846, 9.743, 5.5], [-1.949, 5.846, 5.5], [-5.846, 5.846, 5.5], [1.948, 1.948, 5.5], [-1.949, 1.948, 5.5], [-5.844, 9.743, 7.4], [-1.947, 5.846, 7.4], [-5.844, 5.846, 7.4], [-9.741, 9.743, 7.4], [-1.947, 1.949, 7.4], [-7.794, 9.743, 7.446], [-3.897, 5.846, 7.446], [-7.794, 5.846, 7.446], [0.0, 1.949, 7.446], [0.0, 5.846, 7.446], [-5.844, 7.794, 7.447], [-1.947, 3.897, 7.447], [-5.844, 3.897, 7.447], [-9.741, 7.794, 7.447], [1.95, 3.897, 7.447], [-7.794, 7.794, 9.417], [-3.897, 3.897, 9.417], [-3.897, 7.794, 9.417], [0.0, 0.0, 9.417], [0.0, 3.897, 9.417], [-5.846, 9.743, 9.417], [-1.949, 5.846, 9.417], [-5.846, 5.846, 9.417], [1.948, 1.948, 9.417], [-1.949, 1.948, 9.417], [-5.862, 9.741, 11.332], [-1.968, 5.834, 11.335], [-5.851, 5.837, 11.332], [1.936, 1.933, 11.339], [-1.959, 1.944, 11.346], [-7.789, 9.74, 11.341], [-3.903, 5.841, 11.325], [-7.788, 5.879, 11.387], [0.015, 1.96, 11.349], [-0.0, 5.87, 11.396], [-5.82, 7.808, 11.376], [-1.935, 3.917, 11.338], [-5.863, 3.909, 11.356], [-9.747, 7.796, 11.334], [1.956, 3.907, 11.398], [-7.808, 7.795, 13.347], [-3.908, 3.892, 13.356], [-3.9, 7.792, 13.348], [-7.812, 11.696, 13.367], [-0.027, 3.88, 13.357], [-5.882, 9.788, 13.33], [-2.044, 5.881, 13.32], [-5.8, 5.851, 13.326], [2.001, 1.88, 13.321], [-1.883, 2.041, 13.291], [-5.856, 9.741, 15.21], [-1.953, 5.84, 15.214], [-5.864, 5.846, 15.205], [-9.773, 9.757, 15.217], [-2.01, 1.91, 15.183], [-7.757, 9.934, 15.332], [-3.89, 6.074, 15.325], [-7.804, 5.694, 15.218], [0.017, 1.901, 15.229], [-0.002, 5.829, 15.058], [-6.034, 7.807, 15.246], [-2.018, 3.934, 15.269], [-5.698, 3.951, 15.28], [-9.539, 7.829, 15.314], [1.911, 3.921, 15.063], [-4.442, 9.282, 17.5], [-11.623, 18.317, 17.493], [-7.166, 9.947, 17.541], [-2.52, 11.255, 17.472], [-13.551, 16.34, 17.57], [-10.348, 13.162, 17.707], [-5.824, 14.507, 17.688], [-5.189, 11.868, 17.498], [-12.894, 13.787, 17.704], [-8.389, 15.129, 17.642], [-7.777, 12.564, 17.561], [-10.952, 15.733, 17.581], [-3.996, 10.745, 19.817], [-15.061, 15.925, 19.847], [-6.6, 11.38, 19.853], [-5.945, 8.804, 19.819], [-13.118, 17.889, 19.822], [-9.855, 14.651, 19.93], [-9.178, 12.044, 19.937], [-4.653, 13.314, 19.885], [-12.443, 15.305, 19.923], [-11.804, 12.68, 19.963], [-7.257, 13.981, 19.924], [-10.522, 17.244, 19.9], [-3.529, 12.218, 22.174], [-2.88, 9.62, 22.174], [-6.127, 12.868, 22.174], [-5.478, 10.27, 22.174], [-4.828, 7.672, 22.174], [-9.375, 16.115, 22.174], [-8.726, 13.517, 22.174], [-8.076, 10.919, 22.174], [-11.973, 16.765, 22.174], [-11.324, 14.167, 22.174], [-10.674, 11.569, 22.174], [-13.922, 14.816, 22.174], [-4.395, 9.187, 24.421], [-11.54, 18.28, 24.421], [-6.993, 9.837, 24.421], [-2.447, 11.136, 24.421], [-13.488, 16.332, 24.421], [-10.241, 13.084, 24.421], [-5.694, 14.383, 24.421], [-5.045, 11.785, 24.421], [-12.839, 13.734, 24.421], [-8.292, 15.033, 24.421], [-7.643, 12.435, 24.421], [-10.89, 15.682, 24.421]]}, "run_times": ["search of a film's placings with PET-MAD (123 atoms): 101 s on 16 vCPUs (AMD EPYC).", "r²SCAN+rVV10 relaxation of a slab, 5 runs (48 to 123 atoms): 87 to 439 s each on 16 vCPUs (AMD EPYC, Intel Xeon).", "r²SCAN+rVV10 levels of a slab (123 atoms): 159 s on 16 vCPUs (AMD EPYC)."]}